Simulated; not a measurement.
{"formula": "MgTa2Pd9", "space_group": "I4/mmm", "property": "Bader charges", "method": {"name": "r²SCAN, with Bader's analysis of the density", "program": "our DFT code", "known_error": "In our tests on over 100 crystals, our DFT code's and VASP's mean charges of an element differed by 0.01 e in the median, and by about 0.3 e at most, in perchlorates, where our DFT code's match a calculation with all the electrons."}, "notes": ["Sites are numbered by element in the order of the structure's list, and are given only where an element's atoms differ by 0.05 e or more.", "A Bader charge is not an oxidation state: in a salt it's usually smaller, and in an alloy it also counts how the atoms share the space.", "Our own script averages the atoms' charges, and gives any maximum of the density on a bond between two like atoms of a non-metal or metalloid to those atoms.", "Electrons between the atoms, as in an electride, count as an atom's unless the density has a maximum there.", "The values leave out spin–orbit coupling."], "caution": "The crystal's structure or ground state is in some doubt; see the notes after the results.", "structure": {"cell": {"a": 3.948, "c": 23.543}, "sites": [["Mg", "2a", 0, 0, 0], ["Ta", "4e", 0, 0, 0.3343], ["Pd", "2b", 0, 0, 0.5], ["Pd", "4d", 0, 0.5, 0.25], ["Pd", "4e", 0, 0, 0.1658], ["Pd", "8g", 0, 0.5, 0.0864]], "relaxed_in": "r²SCAN", "starting_structure": "a calculated one, made by putting other elements into a structure from the Materials Project or the Crystallography Open Database and relaxing it with the learned potential PET-OMat"}, "values": {"mean_charges_e": {"Mg": 1.61, "Ta": 1.62, "Pd": -0.54}, "charges_of_unlike_sites_e": {"Pd1": -0.72, "Pd2": -0.52, "Pd3": -0.47, "Pd4": -0.54}, "mean_basin_volumes_Å3": {"Mg": 5.5, "Ta": 12.9, "Pd": 16.9}}, "ground_state": {"method": "r²SCAN", "program": "our DFT code", "energy_above_hull_meV_per_atom": 51, "magnetic_order": "none"}, "notes_on_the_results": {"notes": ["The remaining notes are on the crystal's structure and ground state.", "Another structure of this formula, one from Alexandria in space group P4/mmm, lies 36 meV per atom below the crystal."]}, "run_times": {"this_property": ["Our DFT code, r²SCAN single point with Bader charges (12 atoms, 675 k-points): 43 s on 4 vCPUs (AMD EPYC)."]}}